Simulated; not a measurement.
{"capacitor": "A film of wurtzite AlN (0001), 8 cation planes thick, at the polar bulk's lattice, between Nb-ended NbN(111) electrodes", "model": "It's a periodic stack at 0 K, which starts as one domain with abrupt, coherent interfaces, though the search may move their outermost anions. One slab of the electrode joins the film's top to the next image's bottom, which shorts the capacitor. The cell's area is 8.3 Å², each plane has 1 of the film's cations, and the electrodes are strained onto it. Unless a change is named, the film starts stoichiometric, in whole bilayers. Polarisation is counted from the flat, layered form's, so it points to the metal-polar face.", "method": "Plane-wave PAW DFT in VASP 6.6.1 at 520 eV, with 16 irreducible k-points, Gaussian smearing of 0.15 eV and no spin. For each face the learned potential PET-MAD proposed structures, from a basin-hopping search of the registry and the outermost atoms' places, at one orientation of the electrode. Where it found several low ones, they were ranked by three DFT steps each, in a film of 6 cation planes whose middle was held as in the bulk. The whole stack's atoms and its third cell vector were then relaxed in r²SCAN+rVV10, with PET-MAD proposing the steps. Every other method is a single point on that structure. A barrier is the distance from the Fermi level to the film's band edge, extrapolated to its outermost cations along the straight line of the electrostatic potential at its middle's atoms, whose slope is the field. In a polar (001) fluorite that line is fitted with a tail from each face, which falls to 31% a plane, so its field is the one that the middle would have without the faces' distortions. r²SCAN+rVV10's edges are those of a crystal that repeats the film's middle, on a Γ-centred mesh and without spin–orbit coupling. Each other method's edges are those, moved by its difference from r²SCAN+rVV10 in the bulk. r²SCAN+rVV10, PBEsol, LDA and RPBE, whose gaps are too small, are each self-consistent in the whole stack, as is TASK, whose gap is wider. The values with HSE06's edges keep r²SCAN+rVV10's potential and Fermi level in the stack. The polarisation is the Berry phase of the crystal that repeats the middle, and the displacement field adds the electrons' response to the film's field, by PBEsol's optical permittivity. A layer's offset is null where it lacks a fifth or more of the bulk's anions. A contact is a pair within 1.2 times the sum of its covalent radii, and isn't a bond where anions lie between two metals.", "known_errors": "These ideal interfaces miss our marks against measured ones, which are rough, oxidised and full of defects. Our 52 barriers with HSE06's edges are a mean of 0.6 eV (28%) off, counting three that we couldn't calculate as wholly wrong, and their changes between electrodes 0.47 eV (94%), with 71% of signs right. In GaN the Fermi level always came out too near the valence band, by up to 1.2 eV. In our own tests, HSE06 in the whole stack differed from its edges alone by a mean of 0.15 eV, and by up to 0.7 (25%). An electrode twice as thick moved two stacks' barriers by up to 0.07 eV (3%), and Quantum ESPRESSO matched VASP's PBEsol barriers to a mean of 0.01 eV (under 1%). The barriers' changes on switching also miss our mark. Eight are a mean of 0.7 eV (130%) from measured ones, which is worse than guessing no change. SrRuO₃'s screening length on BaTiO₃ is 2.1 and 3.4 times two measured ones. An electrode twice as thick moved two stacks' changes by 0.05 eV (14 and 10%). Faces of nearly the same energy can have very different barriers, and the search can miss a lower one. Between HfO₂, Hf₀.₅Zr₀.₅O₂ and ZrO₂ on one electrode, beyond the usual shift between those films, 30% of the barriers differed by over 0.25 eV (14% of their mean), and the worst by 2.5 eV, which can reverse the change on switching. So such a difference may come from the face that was found, and not from the film or electrode.", "numerical_checks": "The relaxation took 4 DFT points, and left a largest force of 0.021 eV/Å. A single point with spin kept some moments, but changed the energy by under 0.005 eV a cell, which is too little to tell whether the stack is magnetic. A finer k-mesh moves PBEsol's barriers by up to 0.034 eV (0.8% of its gap), and the voltage across the film from -0.492 to -0.489 V (by 1%).", "doubts": ["Some of these results are doubtful; see the notes after them."], "the_film's_bulk": {"lattice": "stress-free", "atoms_in_its_cell": 4, "that_cell's_r²SCAN+rVV10_edges_A": [3.101, 3.101, 4.968], "angles_deg": [90.0, 90.0, 120.0], "gaps_eV": {"r²SCAN+rVV10": 4.93, "PBEsol": 4.22, "LDA": 4.32, "RPBE": 4.34, "TASK": 6.01, "HSE06": 5.67}, "the_polar_phase's_r²SCAN+rVV10_polarisation_across_the_film_uC_per_cm2": 135.2, "its_PBEsol_optical_permittivity": 4.7}, "the_electrodes": {"crystal": "rock-salt NbN", "face": "Nb-ended NbN(111)", "r²SCAN+rVV10_bulk_a_b_c_A": [4.403, 4.403, 4.403], "principal_strains_to_fit_the_film_percent": [-0.4, -0.4], "atomic_planes": 7, "atoms_in_its_first_plane": {"Nb": 1}}, "on_switching": {"about": "The downward state is the upward one inverted. Each polarity has its own lowest interfaces, so these include any change in their bonding or registry, which a real electrode may not follow. The effective screening length is ε₀ times the barrier's change over the displacement field's, and is negative where that bonding outweighs the imperfect screening.", "either_electrode": {"electron_barrier_with_the_polarisation_pointing_away_less_towards_it_eV": {"r²SCAN+rVV10": 0.53, "PBEsol": 0.49, "LDA": 0.49, "RPBE": 0.47, "TASK": 0.53, "the_methods_agree_in_sign": "yes", "PBEsol_on_a_finer_k-mesh": 0.49}, "r²SCAN+rVV10_effective_screening_length_A": 0.018}}, "polarised_upwards": {"outcome": "It stays polar, with 99% of the bulk's polarisation across its middle.", "between_the_outermost_cation_planes_A": 17.39, "barriers_at_the_bottom_and_top_eV": {"HSE06's edges on r²SCAN+rVV10's line-up": {"for_electrons": [2.87, 2.34], "for_holes": [2.79, 3.31]}, "r²SCAN+rVV10": {"for_electrons": [2.78, 2.25], "for_holes": [2.14, 2.66]}, "PBEsol": {"for_electrons": [2.33, 1.84], "for_holes": [1.88, 2.37]}, "LDA": {"for_electrons": [2.43, 1.93], "for_holes": [1.88, 2.38]}, "RPBE": {"for_electrons": [2.39, 1.92], "for_holes": [1.93, 2.4]}, "TASK": {"for_electrons": [3.52, 2.99], "for_holes": [2.48, 3.01]}, "PBEsol_on_a_finer_k-mesh": {"for_electrons": [2.36, 1.87], "for_holes": [1.85, 2.34]}}, "upward_field_in_the_film_MV_per_cm": {"r²SCAN+rVV10": -3.0, "PBEsol": -2.8, "LDA": -2.8, "RPBE": -2.7, "TASK": -3.1}, "r²SCAN+rVV10_in_the_middle": {"upward_polarisation_of_its_structure_at_no_field_uC_per_cm2": 133.8, "upward_displacement_field_uC_per_cm2": 132.6, "strain_across_the_film_percent": -0.1}, "r²SCAN+rVV10_cation_planes_from_the_bottom": {"height_A": [0.0, 2.49, 4.97, 7.45, 9.93, 12.41, 14.89, 17.39], "cations'_offset_above_their_layer's_anions_A": [0.54, 0.58, 0.58, 0.58, 0.58, 0.58, 0.58, 0.61], "that_offset_in_the_bulk_A": [0.59, 0.59, 0.59, 0.59, 0.59, 0.59, 0.59, 0.59], "states_at_the_Fermi_level_per_eV_and_cation": [0.017, 0.0012, 0.00019, 2.6e-05, 2.6e-05, 0.00029, 0.0043, 0.0097], "cations'_mean_Bader_charge_e": [2.4, 2.4, 2.4, 2.4, 2.4, 2.4, 2.4, 1.69]}, "r²SCAN+rVV10_interfaces": {"bottom": {"outermost_cations_to_the_electrode's_first_plane_A": 2.66, "that_plane's_buckling_A": 0.0, "outermost_non-metals'_heights_beyond_those_cations_A": {"N": [0.54]}, "contacts_from_the_film_to_the_electrode": [{"pair": "N–Nb", "per_nm2": 12.0, "shortest_and_mean_A": [2.11, 2.11]}, {"pair": "Al–Nb", "per_nm2": 36.0, "shortest_and_mean_A": [3.2, 3.2]}], "Bader_charge_of_the_electrode's_nearer_half_e_per_nm2": 4.94, "outermost_non-metals'_mean_Bader_charges_e": {"N": -2.23}, "search": "PET-MAD relaxed 192 structures, and DFT tried 2. In J/m² over the chosen one they had 0.00, 1.08 in r²SCAN+rVV10, roughly, and 0.00, 0.30 on PET-MAD."}, "top": {"outermost_cations_to_the_electrode's_first_plane_A": 2.28, "that_plane's_buckling_A": 0.0, "outermost_non-metals'_heights_beyond_those_cations_A": {"N": [-0.61]}, "contacts_from_the_film_to_the_electrode": [{"pair": "Al–Nb", "per_nm2": 36.0, "shortest_and_mean_A": [2.9, 2.9]}], "Bader_charge_of_the_electrode's_nearer_half_e_per_nm2": 1.42, "outermost_non-metals'_mean_Bader_charges_e": {"N": -2.4}, "search": "PET-MAD relaxed 192 structures, and DFT tried 3. In J/m² over the chosen one they had 0.00, 0.02, 0.13 in r²SCAN+rVV10, roughly, and 0.00, 0.02, 0.08 on PET-MAD."}}, "r²SCAN+rVV10_structure": {"formula": "Al8N11Nb4", "cell_A": [[3.101, 0.0, 0.0], [-1.55, 2.685, 0.0], [-0.026, -0.014, 30.147]], "atoms_x_y_z_A": "Nb 0.01 1.80 -5.18; N 3.10 0.00 -3.93; Nb 1.55 0.89 -2.66; N 1.54 0.89 -0.54; Al 1.54 2.68 0.00; N 1.55 2.68 1.91; Al 1.55 0.89 2.49; N 1.55 0.89 4.39; Al 1.55 2.68 4.97; N 1.55 2.68 6.87; Al 1.55 0.89 7.45; N 1.55 0.89 9.35; Al 1.55 2.68 9.93; N -1.55 2.68 11.83; Al 1.55 0.89 12.41; N 1.56 0.89 14.31; Al -1.55 2.68 14.89; N 1.55 2.68 16.79; Al 1.55 0.89 17.39; Nb 1.55 2.68 19.68; N 0.00 1.78 21.03; Nb 1.52 2.67 22.46; N 1.53 0.88 23.73"}}, "notes_on_the_results": {"doubts": ["In this stack, the top electrode's plane 1, counted from the film, slid over the next by 1.8 Å, out of its crystal's stacking."]}, "run_times": ["r²SCAN+rVV10 relaxation of the film's bulk crystal in VASP (4 atoms): 126 s on 32 vCPUs (AMD EPYC).", "r²SCAN+rVV10, PBEsol, LDA, RPBE, TASK band edges of the film's bulk crystal in VASP (4 atoms): 22 s on 32 vCPUs (AMD EPYC).", "HSE06 band edges of the film's bulk crystal in VASP (4 atoms): 49 s on 32 vCPUs (AMD EPYC).", "r²SCAN+rVV10 Berry phases and PBEsol optical permittivity of the film's bulk crystal in VASP (4 atoms): 206 s on 32 vCPUs (Intel Xeon).", "r²SCAN+rVV10 relaxation of an electrode's bulk crystal in VASP (8 atoms): 891 s on 16 vCPUs (AMD EPYC).", "search for an interface's structure with the learned potential PET-MAD, 2 runs (15 atoms): 56 to 71 s each on 32 vCPUs (AMD EPYC, Intel Xeon).", "first relaxation of a capacitor with the learned potential PET-MAD, 5 runs (19 to 23 atoms): 11 to 15 s each on 8 vCPUs (AMD EPYC, Intel Xeon).", "r²SCAN+rVV10 relaxation of a capacitor in VASP, with steps from PET-MAD, 5 runs (19 to 23 atoms): 212 to 293 s each on 32 vCPUs (AMD EPYC, Intel Xeon).", "r²SCAN+rVV10 single point of a capacitor in VASP, with Bader charges by critic2 (23 atoms): 95 s on 32 vCPUs (AMD EPYC).", "PBEsol, LDA, RPBE single points of a capacitor in VASP (23 atoms): 114 s on 32 vCPUs (AMD EPYC).", "PBEsol single point of a capacitor in VASP (23 atoms): 111 s on 32 vCPUs (AMD EPYC).", "r²SCAN+rVV10 single point of a capacitor with spin in VASP (23 atoms): 212 s on 32 vCPUs (AMD EPYC).", "TASK single point of a capacitor in VASP (23 atoms): 101 s on 32 vCPUs (AMD EPYC).", "r²SCAN+rVV10 band edges and Berry phase of a crystal that repeats the film's middle in VASP (4 atoms): 40 s on 32 vCPUs (AMD EPYC)."]}